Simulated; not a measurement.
{"material": "amorphous SiO₂/largely crystalline HfO₂ with an oxide layer of 75% V and 25% Dy", "family": "dipole layers between amorphous silica and largely crystalline hafnia", "design": {"dopant": "V", "codopant": "Dy", "share": 25}, "added_cations_1e14_per_cm2": {"Dy": 1.81, "V": 5.44}, "method": "Learned potentials made this structure. NEP89 quenched the two films, and PET-MAD relaxed them, and then, with every mass set to 25 u, melted the middle of the stack at 5000 K, held it at 3200 K for 4.5 ps, cooled it to 1400 K in 9 ps and then to 100 K, and relaxed it. r²SCAN in our DFT code at 500 eV (PAW, Γ point, dipole correction) then relaxed it for up to 12 steps, towards 0.12 eV/Å. Atoms tagged 0 stayed where the potentials put them, and those tagged 2 moved as one body. The undoped stacks' and crystalline oxides' values were calculated beforehand in our DFT code, with the same PAW files. A threshold shift is the vacuum step of a blank, which is the same stack with a layer of HfO₂, less this stack's. The learned potential is poor for open 4f shells, so it melted Y in place of Dy, and only the DFT relaxation tells the two apart. There Dy is trivalent, with its 4f electrons held in the core, so their levels are left out of the gap.", "check_against_measurements": "This method missed its check: for six elements, differences between mean shifts were 0.32 V off, where 0.25 was allowed and predicting no change gives 0.44. That supports a large change's direction, and not its size. The other quantities are unchecked. Measured with Dy alone, in other stacks: about −0.25 V from a 1 nm cap, of which an unknown share reached the interface (Van Elshocht et al., Journal of Vacuum Science and Technology B 27, 209, 2009). No measured shift was compared for V.", "limits": "There is no silicon channel, gate metal or fixed charge, and the layer was put at the interface by hand. The potentials have no explicit long-range electrostatics. PET-MAD's energies favour large dipoles more than r²SCAN's do, so it probably exaggerates differences between layers. The slab's free faces can set its gap. The melt's height is fixed by an assumed volume for each oxide, which the added thickness mostly repeats.", "note": "This is one small glass. Its step scatters from glass to glass by 0.6 to 1.2 V, depending on the layer, so only the mean of many is a prediction. A state's shares are as our DFT code divides it among the atoms, and another division would give other shares.", "caution": "Some of these results are doubtful; see the notes after them.", "zero_of_the_shifts": "The blank only adds HfO₂ to HfO₂, which should shift nothing, yet its vacuum step lies 0.26 ± 0.05 V from that of the stack with no layer, for an unknown cause. So the zero of these shifts is unsure by about that much, and those from the blank were mostly more negative than the measured ones. This layer's mean shift is negative from the blank and positive from the stack with no layer, so the calculation doesn't show which way it moves a threshold.", "threshold_shift_of_all_cells_V": {"mean": -0.246, "standard_error": 0.07, "cells": 124, "mean_from_the_stack_with_no_layer": 0.017}, "r2SCAN": {"vacuum_step_hafnia_less_silica_eV": -2.281, "slab_gap_eV": 1.841, "highest_filled_state_shares": {"O": 0.96, "Si": 0.03, "Hf": 0.0, "V": 0.0, "Dy": 0.01}, "lowest_empty_state_shares": {"O": 0.22, "Si": 0.0, "Hf": 0.03, "V": 0.75, "Dy": 0.0}, "threshold_shift_V": 1.051, "largest_force_left_eV_per_angstrom": 0.267, "dopants": {"Dy": {"effective_coordination_number": 4.58, "oxygen_bond_angstrom": 2.234, "share_of_its_oxygens_on_Si": 0.3, "share_of_its_oxygens_on_Hf": 0.4}, "V": {"effective_coordination_number": 4.14, "oxygen_bond_angstrom": 1.752, "share_of_its_oxygens_on_Si": 0.0, "share_of_its_oxygens_on_Hf": 0.71}}, "Si_O_Si_bridges": 47, "oxygens_on_one_Si": 2, "O_O_bonds": 0}, "structure_from_the_learned_potentials": {"cell_angstrom": [10.5, 10.5, 30.0], "elements": "O Si O O Si Si O O O O O Si O Si O Si O O Si O O O O Si Si O Si O Si O Si O O O Si Si O O Si O O O Si O Si O Si Si Si O O O Si Si O O O Si O O O O O O O Si O O O O O O O O O Hf Hf O O O O O O O O Hf O O O O O O O Hf O O O O O O Hf Hf O O O O Hf O Hf Hf O O O Hf Hf O O O O Hf O O O Hf O Hf O O O Hf Hf Hf O Hf O Hf O Hf Hf Hf Hf O O Hf O O O O O O O V Dy O O O Dy V V V O V O O O O V O O O", "tags": "10000011001001100010110110111100101010111001000100110000111000100000101021221112222212211222121221111221111112211112122111212222222222111122111111111111111111111111111111", "positions_angstrom": [[8.37, 9.509, 9.726], [5.124, 1.172, 6.33], [5.323, 3.706, 8.668], [8.865, 1.651, 6.032], [7.66, 2.62, 6.551], [10.136, 1.412, 7.003], [8.003, 1.347, 12.947], [4.009, 0.359, 10.42], [8.237, 4.099, 6.299], [4.528, 6.225, 8.674], [0.317, 8.597, 12.35], [8.641, 9.618, 8.159], [7.549, 8.554, 5.308], [3.348, 1.332, 13.146], [3.019, 2.507, 12.082], [0.167, 6.698, 8.694], [8.772, 8.165, 7.457], [3.753, 8.69, 9.135], [2.931, 10.037, 9.533], [9.89, 0.076, 7.881], [9.903, 4.335, 10.246], [4.97, 0.982, 12.741], [0.75, 8.021, 7.897], [9.819, 7.479, 11.674], [1.089, 10.029, 12.026], [2.434, 0.303, 8.193], [7.292, 8.73, 10.651], [8.242, 7.912, 11.662], [2.301, 3.478, 11.016], [3.314, 4.26, 10.043], [5.025, 7.752, 8.718], [9.002, 6.321, 5.489], [6.139, 1.776, 10.396], [10.246, 2.674, 8.031], [9.308, 1.766, 12.128], [6.013, 2.256, 8.864], [0.012, 0.685, 12.328], [3.163, 4.462, 7.27], [10.246, 2.84, 9.657], [1.453, 4.574, 11.856], [6.343, 9.8, 11.402], [3.552, 1.296, 5.949], [1.809, 5.321, 6.968], [2.402, 0.008, 12.913], [9.44, 5.14, 6.517], [1.423, 5.681, 8.521], [2.34, 0.419, 6.584], [10.329, 4.578, 11.827], [8.935, 7.883, 5.849], [7.305, 10.165, 7.435], [1.639, 9.833, 10.495], [9.77, 3.279, 12.628], [4.047, 4.688, 8.662], [1.264, 8.144, 6.348], [5.156, 1.198, 7.967], [0.493, 4.634, 6.248], [6.265, 7.836, 9.771], [5.396, 0.582, 11.2], [9.229, 1.863, 10.473], [9.471, 5.82, 7.995], [0.996, 1.225, 6.178], [10.416, 8.448, 5.445], [9.844, 6.015, 12.385], [2.024, 6.709, 6.102], [6.22, 2.295, 5.839], [6.49, 9.203, 6.387], [7.465, 2.416, 8.156], [5.609, 8.139, 7.242], [10.312, 7.225, 10.15], [2.268, 9.375, 6.061], [1.291, 2.557, 10.124], [5.518, 10.246, 5.652], [4.394, 4.976, 24.642], [4.415, 4.308, 16.283], [6.878, 10.224, 22.875], [8.353, 3.225, 24.261], [9.36, 6.7, 20.59], [5.607, 8.585, 20.852], [8.475, 8.323, 14.403], [1.628, 3.222, 22.876], [4.396, 8.474, 24.639], [6.876, 3.226, 22.879], [9.601, 3.233, 22.674], [4.396, 1.475, 24.639], [0.178, 6.657, 19.13], [5.764, 4.976, 23.169], [4.354, 10.227, 22.682], [3.717, 10.349, 16.658], [6.057, 6.454, 15.138], [1.629, 6.722, 22.878], [1.954, 1.47, 24.689], [9.648, 1.477, 24.628], [5.404, 3.231, 19.054], [0.515, 4.972, 23.161], [8.181, 1.442, 20.804], [7.208, 8.476, 24.69], [1.953, 4.969, 24.691], [0.188, 1.392, 21.002], [3.048, 8.442, 20.82], [2.925, 1.527, 20.864], [1.443, 1.537, 19.396], [0.518, 8.471, 23.158], [4.35, 6.727, 22.683], [5.464, 4.918, 21.026], [8.153, 8.42, 20.891], [0.208, 3.25, 19.142], [6.689, 1.53, 19.378], [7.86, 6.938, 19.067], [6.954, 8.031, 15.854], [0.519, 1.471, 23.158], [7.209, 1.474, 24.689], [5.498, 1.478, 21.027], [5.532, 6.723, 19.211], [9.196, 10.188, 20.572], [4.072, 3.233, 20.562], [1.954, 8.473, 24.689], [6.886, 5.001, 17.225], [6.878, 6.724, 22.879], [1.631, 10.222, 22.873], [1.446, 4.966, 19.208], [8.189, 5.015, 20.692], [2.921, 4.899, 20.703], [9.647, 4.977, 24.635], [9.305, 3.242, 20.555], [9.649, 8.473, 24.63], [8.354, 6.723, 24.262], [4.349, 3.23, 22.684], [9.601, 6.726, 22.674], [7.207, 4.974, 24.692], [3.099, 3.221, 24.268], [8.355, 10.223, 24.259], [5.766, 1.474, 23.168], [9.604, 10.225, 22.674], [3.101, 10.221, 24.265], [0.208, 8.57, 20.923], [6.704, 4.915, 19.268], [10.308, 10.409, 18.769], [4.077, 6.654, 20.561], [3.1, 6.721, 24.268], [5.767, 8.475, 23.167], [3.966, 10.268, 20.567], [7.888, 3.163, 19.053], [0.208, 4.98, 21.039], [1.544, 8.331, 19.302], [6.176, 9.825, 15.414], [8.816, 7.955, 16.807], [3.543, 1.831, 14.641], [9.0, 1.334, 16.816], [6.562, 3.578, 14.824], [0.38, 7.006, 15.108], [1.534, 5.215, 17.161], [5.947, 4.81, 15.819], [3.488, 2.389, 16.724], [3.126, 6.895, 15.658], [2.39, 10.222, 19.197], [10.444, 9.919, 15.624], [6.529, 1.429, 14.466], [1.716, 6.767, 16.366], [6.808, 8.269, 19.49], [5.265, 10.303, 17.056], [6.144, 8.641, 17.652], [9.783, 8.286, 15.461], [5.759, 1.468, 16.824], [2.719, 6.704, 19.05], [5.061, 0.162, 18.886], [2.745, 3.078, 18.839], [10.344, 0.49, 17.04], [7.537, 10.036, 19.232], [1.251, 1.494, 17.176], [1.401, 8.231, 17.275]]}, "structure_after_r2SCAN": {"cell_angstrom": [10.5, 10.5, 30.0], "elements": "O Si O O Si Si O O O O O Si O Si O Si O O Si O O O O Si Si O Si O Si O Si O O O Si Si O O Si O O O Si O Si O Si Si Si O O O Si Si O O O Si O O O O O O O Si O O O O O O O O O Hf Hf O O O O O O O O Hf O O O O O O O Hf O O O O O O Hf Hf O O O O Hf O Hf Hf O O O Hf Hf O O O O Hf O O O Hf O Hf O O O Hf Hf Hf O Hf O Hf O Hf Hf Hf Hf O O Hf O O O O O O O V Dy O O O Dy V V V O V O O O O V O O O", "tags": "10000011001001100010110110111100101010111001000100110000111000100000101021221112222212211222121221111221111112211112122111212222222222111122111111111111111111111111111111", "positions_angstrom": [[8.363, 9.518, 9.727], [5.124, 1.172, 6.33], [5.323, 3.706, 8.668], [8.865, 1.651, 6.032], [7.66, 2.62, 6.551], [10.136, 1.412, 7.003], [8.034, 1.24, 12.839], [3.992, 0.35, 10.43], [8.237, 4.099, 6.299], [4.528, 6.225, 8.674], [0.3, 8.559, 12.34], [8.641, 9.618, 8.159], [7.549, 8.554, 5.308], [3.302, 1.27, 13.098], [3.012, 2.462, 12.042], [0.167, 6.698, 8.694], [8.772, 8.165, 7.457], [3.753, 8.69, 9.135], [2.927, 10.028, 9.526], [9.89, 0.076, 7.881], [9.901, 4.318, 10.242], [4.94, 0.956, 12.766], [0.75, 8.021, 7.897], [9.794, 7.45, 11.662], [1.09, 9.973, 11.986], [2.434, 0.303, 8.193], [7.28, 8.739, 10.641], [8.22, 7.888, 11.633], [2.308, 3.469, 11.006], [3.317, 4.274, 10.05], [5.025, 7.752, 8.718], [9.002, 6.321, 5.489], [6.119, 1.764, 10.397], [10.246, 2.674, 8.031], [9.34, 1.722, 12.073], [6.013, 2.256, 8.864], [0.061, 0.67, 12.295], [3.163, 4.462, 7.27], [10.262, 2.835, 9.642], [1.441, 4.542, 11.864], [6.327, 9.797, 11.406], [3.552, 1.296, 5.949], [1.809, 5.321, 6.968], [2.421, -0.094, 12.847], [9.44, 5.14, 6.517], [1.423, 5.681, 8.521], [2.34, 0.419, 6.584], [10.316, 4.548, 11.822], [8.935, 7.883, 5.849], [7.305, 10.165, 7.435], [1.618, 9.786, 10.453], [9.757, 3.236, 12.609], [4.047, 4.688, 8.662], [1.264, 8.144, 6.348], [5.156, 1.198, 7.967], [0.493, 4.634, 6.248], [6.262, 7.84, 9.765], [5.375, 0.579, 11.218], [9.257, 1.833, 10.431], [9.471, 5.82, 7.995], [0.996, 1.225, 6.178], [10.416, 8.448, 5.445], [9.817, 5.984, 12.37], [2.024, 6.709, 6.102], [6.22, 2.295, 5.839], [6.49, 9.203, 6.387], [7.465, 2.416, 8.156], [5.609, 8.139, 7.242], [10.3, 7.212, 10.146], [2.268, 9.375, 6.061], [1.305, 2.563, 10.098], [5.518, 10.246, 5.652], [3.756, 4.677, 24.178], [4.202, 4.322, 15.892], [6.24, 9.926, 22.411], [7.715, 2.926, 23.798], [8.761, 6.4, 20.125], [4.985, 8.268, 20.406], [8.47, 8.006, 14.286], [0.99, 2.923, 22.412], [3.758, 8.175, 24.175], [6.237, 2.927, 22.415], [8.963, 2.935, 22.21], [3.758, 1.176, 24.176], [-0.378, 6.302, 18.675], [5.125, 4.677, 22.705], [3.716, 9.928, 22.218], [3.456, 9.826, 16.041], [5.926, 6.301, 14.648], [0.99, 6.423, 22.414], [1.316, 1.171, 24.226], [9.01, 1.178, 24.164], [4.719, 2.976, 18.518], [-0.123, 4.674, 22.697], [7.53, 1.15, 20.354], [6.57, 8.177, 24.226], [1.315, 4.671, 24.227], [-0.447, 1.098, 20.551], [2.429, 8.098, 20.344], [2.291, 1.217, 20.43], [0.815, 1.241, 18.944], [-0.12, 8.172, 22.695], [3.712, 6.428, 22.22], [4.842, 4.614, 20.555], [7.532, 8.143, 20.445], [-0.432, 2.965, 18.696], [6.035, 1.221, 18.877], [7.277, 6.617, 18.668], [6.832, 7.808, 15.51], [-0.12, 1.172, 22.694], [6.571, 1.175, 24.225], [4.845, 1.22, 20.546], [4.942, 6.428, 18.746], [8.564, 9.936, 20.096], [3.464, 2.932, 20.128], [1.316, 8.174, 24.226], [6.649, 4.874, 16.834], [6.239, 6.426, 22.416], [0.993, 9.924, 22.409], [0.854, 4.6, 18.804], [7.578, 4.71, 20.26], [2.305, 4.663, 20.263], [9.009, 4.678, 24.171], [8.66, 2.926, 20.106], [9.01, 8.175, 24.166], [7.716, 6.424, 23.799], [3.71, 2.932, 22.22], [8.963, 6.427, 22.21], [6.568, 4.676, 24.228], [2.461, 2.922, 23.804], [7.717, 9.925, 23.796], [5.128, 1.176, 22.704], [8.966, 9.927, 22.21], [2.463, 9.922, 23.802], [-0.428, 8.282, 20.422], [6.142, 4.642, 18.808], [9.606, 10.367, 18.249], [3.487, 6.354, 20.074], [2.462, 6.422, 23.804], [5.128, 8.177, 22.704], [3.32, 9.973, 20.107], [7.236, 2.859, 18.612], [-0.418, 4.669, 20.597], [0.943, 8.018, 18.873], [6.067, 9.614, 15.147], [8.542, 7.709, 16.687], [3.256, 1.765, 14.595], [8.449, 1.208, 15.972], [6.356, 3.403, 14.515], [0.133, 6.52, 15.047], [1.309, 4.666, 16.77], [5.758, 4.702, 15.392], [3.282, 2.526, 16.545], [2.839, 6.613, 15.528], [1.724, 9.914, 18.762], [10.176, 9.705, 15.377], [6.72, 1.258, 14.467], [1.489, 6.36, 16.291], [6.206, 7.968, 19.068], [4.911, 9.94, 16.633], [5.712, 8.273, 17.235], [9.716, 7.934, 15.462], [5.419, 1.168, 16.652], [2.152, 6.416, 18.422], [4.433, -0.226, 18.462], [2.118, 2.806, 18.516], [9.804, 0.419, 16.527], [6.938, 9.757, 18.779], [0.7, 1.366, 16.759], [0.767, 7.984, 16.871]]}, "notes_on_the_results": {"known_limit": "Where our DFT code holds a lanthanide's 4f shell in the core, it uses pslibrary's PAW files with an added f projector. That projector was set by agreement with VASP, so a repeat in VASP isn't wholly independent. "}, "run_times": ["melt and quench of 2 cells with the learned potential PET-MAD, 64 runs (170 atoms): 2,067 to 5,485 s each on 4 vCPUs (AMD EPYC, Intel Xeon).", "r²SCAN relaxation in our DFT code, 127 runs (170 atoms): 118 to 1,572 s each on 16 vCPUs (AMD EPYC, Intel Xeon).", "HSE06 single point in our DFT code, 4 runs (170 atoms): 917 to 1,765 s each on 16 vCPUs (AMD EPYC, Intel Xeon)."]}